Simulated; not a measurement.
{"formula": "Mg2GeSiN4", "space_group": "Pmn2_1", "property": "point defect", "of": {"defect": "O on N's site", "site": ["N", "2a", 0, 0.6393, 0.6487]}, "method": {"name": "HSE06 supercell at one k-point, with the atoms held where r²SCAN left them after a search in PBEsol, and corrected for its size", "program": "VASP 6.6.1, with our DFT code for the band gap and the permittivities, and pydefect 0.10.1 for the correction", "known_error": "Twenty donors' levels were 0.13 eV from measured ones on average, but the eight deeper than 0.1 eV were 0.3 off and the worst 1.2."}, "notes": ["Only the nearest neighbours are listed, so longer bonds may be left out.", "The remaining notes are on the crystal's structure and ground state.", "The gap in r²SCAN is typically 20 to 30% too narrow, by our tests."], "caution": "Some of these results are doubtful; see the notes after them.", "values": {"host_band_gap_eV": 3.97, "stable_charges": null, "transition_levels": [{"charges": "+1/-1", "above_valence_band_eV": null, "below_conduction_band_eV": null}]}, "structure": {"cell": {"a": 6.137, "b": 5.701, "c": 5.083}, "sites": [["Mg", "4b", 0.2497, 0.1688, 0], ["Ge", "2a", 0, 0.3494, 0.4904], ["Si", "2a", 0, 0.657, 0.99], ["N", "2a", 0, 0.377, 0.1261], ["N", "2a", 0, 0.6393, 0.6487], ["N", "4b", 0.2395, 0.8121, 0.0858]], "relaxed_in": "r²SCAN", "starting_structure": "a calculated one from the Alexandria database"}, "ground_state": {"method": "r²SCAN", "program": "our DFT code", "energy_above_hull_meV_per_atom": 55, "magnetic_order": "none"}, "notes_on_the_results": {"notes": ["Charges from +1 to −1 were calculated, in a supercell of 64 atoms whose images lie 9.8 Å apart. There, at one mean-value k-point, away from Γ, VASP relaxed 14 defect structures with PBEsol, and then, with r²SCAN, the best at each charge that the defect held. A relaxation stops, often at its first step in the second functional, once it is predicted to gain under 4 meV more in the first or 8 meV in the second, and that gain is counted. One that runs out of steps may have up to 50 meV left. The size correction (after Kumagai and Oba) uses a static permittivity of 7.2 to 9.1 by axis. Of three sites it is on the one that is lowest at a charge of +1, by 0.06 and 0.28 eV in PBEsol. Its other charges were started only there, and on another site its levels may differ.", "VASP then ran HSE06 on four of the defect's structures and on the perfect cell, with the atoms held. Those are the states that were stable in r²SCAN or might become so, and the hybrid hasn't tested any other charge. The valence-band top is the perfect cell's highest level, moved by r²SCAN's step from its k-point to the true top, and the gap of 4.0 eV is HSE06's by our DFT code.", "As the Fermi level rises through the gap, the defect's charge seems to go from +1 to −1. (+1/−1) isn't settled: at a charge of 0, the study in r²SCAN, with self-interaction taken out, traps its electron, and the hybrid binds it less than that study does, and by under 0.6 eV if at all, on a structure from that study. Whatever that state's energy, the charges +1 and −1 cross 3.29 eV above the valence-band top and 0.68 eV below the conduction-band bottom, so the donor level is at least that deep. The charge of −1 may not be stable at all, since the state at a charge of 0 may lie lower.", "Counting from the valence-band top, the study from r²SCAN's energies, in the same gap, has (+1/0) at 3.04 eV; (0/−1) unsettled at 3.52 eV. That study's energy at a charge of 0 isn't plain r²SCAN's, whose self-interaction tends to spread a carrier. The trapped electron's energy is taken from its orbital, as calculated in the same structure without that carrier. Not all of that study's levels are settled.", "At a charge of +1, it has 1 Si at 1.77 Å, 1 Ge at 1.96 Å and 2 Mg at 2.06 Å, where N had 1 Si at 1.74 Å, 1 Ge at 1.84 Å and 2 Mg at 2.03 Å. At a charge of −1, it has 1 Si at 1.64 Å and 2 Mg at 1.91 Å, where N had 1 Si at 1.74 Å, 1 Ge at 1.84 Å and 2 Mg at 2.03 Å (of which 1 Ge is now 2.89 Å away), and lies 1.1 Å off the site.", "With self-interaction taken out, the study in r²SCAN traps an electron 0.93 eV from the conduction-band bottom, at a charge of 0. Methods can differ by half an eV or more on such a carrier, even on one structure.", "These further numbers aren't settled. A state at a charge of 0 isn't counted, since a carrier is bound less than in r²SCAN with its self-interaction taken out. If it is counted, then by HSE06's own states, at +1, 0 and −1, the metastable (+1/0) lies 0.39 eV below the conduction-band bottom.", "HSE06 often makes so wide a gap too narrow, by a few tenths of an eV or, in the widest, by over 2 eV, so levels may lie further from one edge or both than is given, and one just inside the true gap may be missed."]}, "run_times": {"this_property": ["Our DFT code, r²SCAN single point (16 atoms, 54 k-points): 10 s on 4 vCPUs (Intel Xeon 6975P-C).", "Our DFT code, HSE06 single point (16 atoms, 36 k-points): 36 s on 16 vCPUs (Intel Xeon).", "Our DFT code, r²SCAN single point with band energies (16 atoms, 108 k-points, bands at 4 k-points): 10 s on 4 vCPUs (AMD EPYC 9R45).", "Our DFT code, r²SCAN DFPT Γ-point phonons, permittivity and Born charges with their ground state (16 atoms, 54 k-points, further k-points of its own for the field's response): 78 s on 4 vCPUs (AMD EPYC 9R45).", "pydefect, finite-size charge corrections, 18 runs: 2 to 3 s each on 4 vCPUs, summing to 44 s.", "Its runs, timed or not, include those on the perfect crystal, and the semilocal search for the defect's structures."]}}